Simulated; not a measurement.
{"formula": "Ba3V1.5Nb0.5O8", "space_group": "R-3m", "property": "random alloy", "of": {"alloy": "Ba3(V1-xNbx)2O8", "x": 0.25}, "method": {"name": "r²SCAN on a special quasirandom cell of 130 atoms, at 0 K and without the entropy of mixing; the gap is HSE06's without spin–orbit coupling, self-consistent on one k-point, plus what a dense mesh adds in the end members, and with degenerate band edges averaged", "program": "The DFT code, and icet 4.0 for the arrangement", "known_error": "In our tests on 35 oxides of early transition metals to which it gave over 4 eV, HSE06's gap was always wider than the measured one, mostly an edge of absorption, by 1.0 eV on average; in 15 alloys, mostly of tetrahedral semiconductors, its bowing was 0.2 eV off on average."}, "notes": ["A point with no name holds a band edge of an end member, and in the alloy may lie on a valley's slope.", "In our tests two codes' mixing energies differed by up to 1.3 meV per atom, which here would be 0.05 eV in the interaction parameter.", "The distances are means over each shared site's 4 nearest atoms.", "The formation energy is relative to bcc Ba, bcc V, bcc Nb and O₂ molecules.", "Our list of phases has no other structure of this formula, so none was compared.", "Coordinates of k are in the reciprocal axes of the conventional cell."], "values": {"band_gap_eV": 5.44, "band_gap_with_spin_orbit_eV": 5.43, "gap_type": "indirect", "valence_top_at": "zone-boundary point k = (0, 0, 1.5)", "conduction_bottom_at": "zone-boundary point k = (0.5, 0, 0.5)", "least_direct_gap_eV": 5.65, "gaps_to_the_conduction_edge_at_other_points_eV": {"near k = (0.42, 0, 0.93)": 5.5, "Γ": 5.67, "zone-boundary point k = (0, 0.5, 1)": 5.68}, "bowing_at_this_x_eV": 1.17, "end_members_gaps_in_this_structure_eV": {"Ba3V2O8": 5.38, "Ba3Nb2O8": 6.14}, "mixing_energy_meV_per_atom": 2.7, "interaction_parameter_eV_per_shared_site": 0.095, "formation_energy_eV_per_atom": -3.147, "density_g_per_cm3": 5.21, "volume_Å3_per_atom": 16.26, "volume_above_vegards_law_percent": 0.0, "mean_nearest_neighbour_distances_Å": {"V–O": 1.71, "Nb–O": 1.84}}, "structure": {"cell": {"a": 5.856, "c": 21.354}, "sites": [["Ba", "3a", 0, 0, 0], ["Ba", "6c", 0, 0, 0.2038], [{"V": 0.75, "Nb": 0.25}, "6c", 0, 0, 0.4067], ["O", "6c", 0, 0, 0.3256], ["O", "18h", 0.1623, 0.8377, 0.5656]], "relaxed_in": "r²SCAN", "starting_structure": "one between the relaxed Ba3V2O8 and Ba3Nb2O8, both begun in the structure of Ba3V2O8, which is a measured one from the Crystallography Open Database"}, "ground_state": {"method": "r²SCAN", "program": "dft", "energy_above_hull_meV_per_atom": 9}, "notes_on_the_results": {"notes": ["The bowing is of the gap from zone-boundary point k = (0, 0, 1.5) to zone-boundary point k = (0.5, 0, 0.5), which is 5.38 eV in Ba3V2O8 and 6.50 in Ba3Nb2O8.", "By a learned potential, Ba3Nb2O8 would distort in this structure and gain 2 meV per atom. Its energy and volume leave that out, while the alloy's cell was free to distort, so the mixing energy may be too low, and the departure from Vegard's law may be the distortion's.", "Among measured and predicted phases the hull is of Ba3V2O8 (R-3m), Ba5Nb4O15 (P-3m1) and Ba4Nb2O9 (P6_3/m), and lies 6 meV per atom below the end members in this structure, from which the mixing energy is taken.", "The structure is the supercell's average, in Ba3V2O8's symmetry, and the atoms lie up to 0.21 Å from its sites. A learned potential took the relaxation's first steps, and DFT finished it."]}, "run_times": {"this_property": ["r²SCAN single point, 7 runs (13 atoms): from 4 s (196 k-points) to 12 s (80 k-points) on 4 vCPUs, summing to 69 s.", "r²SCAN relaxation, 3 runs (13 atoms): from 11 s to 17 s (both of those: 50 k-points, 6 steps) on 4 vCPUs, summing to 40 s.", "r²SCAN relaxation (130 atoms, 2×2×2 k-mesh, 6 steps): 3.2 min on 16 vCPUs (AMD EPYC).", "r²SCAN single point with band energies, 7 runs (13 atoms): from 5 s (10 k-points, bands at 5 k-points) to 27 s (4×4×4 k-mesh, bands at 49 k-points) on 4 vCPUs, summing to 95 s.", "r²SCAN single point with band energies (130 atoms, 1 k-point, bands at 11 k-points): 67 s on 16 vCPUs (AMD EPYC).", "The learned potential PET-MAD, first guess at the structure, which DFT may not use (13 atoms): 16 s on 4 vCPUs (AMD EPYC).", "The learned potential PET-MAD, relaxations of the shaken end members, with the choice of their supercell (130 atoms): 2.7 min on 4 vCPUs (Intel Xeon).", "HSE06 single point with band energies, 4 runs (13 atoms, bands at 5 k-points): from 15 s (25 k-points) to 32 s (10 k-points) on 16 vCPUs (AMD EPYC), summing to 99 s.", "icet and the learned potential PET-MAD, search for a special quasirandom structure, and its relaxation to start DFT from (130 atoms): 67 s on 4 vCPUs (Intel Xeon).", "r²SCAN+SOC single point with band energies, 2 runs (13 atoms, 10 k-points, bands at 5 k-points): 14 to 15 s each on 4 vCPUs (AMD EPYC).", "HSE06 single point with unfolded bands (130 atoms, 1 k-point, bands at 5 k-points): 50 min on 32 vCPUs (AMD EPYC).", "Together these used 29 vCPU-hours.", "Its runs, timed or not, include those on its pure end members."]}}